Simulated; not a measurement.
{"step": "Si2H6* → 2 SiH3*", "face": "CoSi₂(111)", "about": "Part of a network of reactions for the thermal atomic layer deposition of CoSi2 on itself. The slab was cut from the crystal at rev-vdW-DF2's lattice (a = 5.349 Å), and is 10.7 Å thick, with its lowest 50% of atoms held and Si outermost. In rev-vdW-DF2 it had the lowest surface energy of 18 endings of 9 low-index faces that aren't polar, each in its smallest cell, at chemical potentials midway between those of the film's equilibria with its two neighbouring solids. In rev-vdW-DF2's tests of this slab with Cl, CO and an adatom, a finer k-mesh than the energies' moved an energy of adsorption by up to 0.02 eV (1.6%), a wider cell (where the site was the same) by 0.01 eV (1.2%), and more held layers by 0.09 eV (7.5%), where the percentages are of those energies' mean size.", "method": "Plane-wave PAW DFT in our DFT code. rev-vdW-DF2 made the structures and vibrations, from starts that learned potentials proposed, and r²SCAN+rVV10, optB88-vdW and RPBE are single points on those structures. optB88-vdW is close kin to rev-vdW-DF2, so their agreement shows little, and RPBE has no dispersion, so it binds large fragments too weakly. A star marks what is adsorbed. Each fragment is alone in its cell on a clean face, where a film that grows is crowded and rough. Energies are electronic, with no zero-point energy unless they say so. The slab is Co36Si72, with its lowest 54 atoms held, in a cell of 1.12 nm² by 30 Å, with a dipole correction. Its k-mesh is 2×2 shifted for structures and 3×3 shifted for energies, which are extrapolated from a Gaussian smearing of 0.2 eV. Each energy had a search for lower electronic states. rev-vdW-DF2's also tested for a magnet, and the other methods have spin only where it found one. Wavenumbers are with the slab held still, so by the reduced mass the stretch of a bond to one of its atoms is too low, by up to about half where that atom is much the lighter. Reactants and products are each at their lowest found, and apart, from runs that aren't among those timed here. For a metal complex that any cycle doses, a whole silane, H2, O2, O3 and N2O, that is only among the forms in which it lands from the gas. Free molecules and solids were relaxed in rev-vdW-DF2 too, in cells and meshes of their own, and each method has one cutoff for them and the slab. Atoms count as bonded within 1.22 times the sum of their covalent radii plus 0.1 Å, and hollows of different stacking aren't told apart.", "search": "The learned potential PET-MAD began 18 scans and 40 guesses with the bonds half made, and refined the lowest, which it also tried at 24 other places. Another learned potential climbed from 32 copies of the lowest tops. DFT tried 1 of the lowest paths, and a lower one may exist. Moves between sites and conformers are taken to be faster than the step. One calculator jumped between all these structures, which is the likely cause of any warning on its trajectory's energy.", "known_errors": ["Against 15 barriers of small molecules on Ru, Rh, Ir and NiAl, derived from measurements (three are those of functionals that match molecular beams, one of them RPBE), the mean absolute error was 0.41 eV (46% of the mean size) in rev-vdW-DF2, 0.50 (55%) in r²SCAN+rVV10, 0.35 (39%) in optB88-vdW and 0.16 (18%) in RPBE. On average rev-vdW-DF2 put the 7 from the gas 0.56 eV (77%) too low, the 5 splittings on the surface 0.29 eV (31%) too low and the 3 recombinations 0.28 eV (22%) too high. In rev-vdW-DF2, 29 differences between them of over 0.2 eV (0.87 on average) were 58% off, and 86% had the right sign. So rev-vdW-DF2 missed our pass mark (0.2 eV and 25%, with differences under 50% off and 85% right in sign). RPBE met it. Trends between faces are barely tested. No measured case had a halogen, a precursor or a large ligand, or was on Mo or a silicide.", "A random 162 steps were searched again on PET-MAD alone, about three times as hard and from another seed. In rev-vdW-DF2 its top was over 0.1 eV lower (about 14% of a typical barrier) in 24, and that much higher in 11. Only 10 of the lower ones were converged saddles that lead to the products, and those were at most 0.5 eV lower.", "As a test of the program alone, VASP made r²SCAN+rVV10 single points on the same structures for 1099 steps of smaller fragments without spin. Its barriers differed from our DFT code's by a mean 0.004 eV (0.6% of their mean size), and by at most 0.03."], "outcome": "The top is a saddle that was converged on DFT's forces, with a negative curvature along its mode. DFT relaxations from its two sides gave the structures before and after it. Those could stop at 0.05 eV/Å, so either may be a shelf and no true minimum.", "top_above_the_reactants_eV": {"rev-vdW-DF2": 0.75, "r²SCAN+rVV10": 0.72, "optB88-vdW": 0.87, "RPBE": 0.98, "range": "0.26 eV, 31% of their mean size (0.15 eV without RPBE)"}, "top_above_the_free_molecule_eV": {"rev-vdW-DF2": 0.4, "r²SCAN+rVV10": 0.39, "optB88-vdW": 0.44, "RPBE": 1.17, "range": "0.78 eV, 130% of their mean size (0.05 eV without RPBE)", "signs": "agree"}, "reaction_energy_eV": {"rev-vdW-DF2": -1.53, "r²SCAN+rVV10": -1.82, "optB88-vdW": -1.32, "RPBE": -1.23, "range": "0.59 eV, 40% of their mean size (0.50 eV without RPBE)", "signs": "agree"}, "rates": {"about": "By transition-state theory, at kT/h over the highest in free energy of the top and the two sides, with no tunnelling, diffusion or count of equivalent paths. Where two fragments meet, a constant is per site, and is to be multiplied by both coverages. The adsorbate's atoms vibrate harmonically on a rigid slab, with imaginary modes and those under 50 cm⁻¹ raised to that, which understates the entropy of what is loosely bound.", "°C": [200, 300, 400], "forward": {"rev-vdW-DF2_zero_point_change_to_the_top_eV": -0.02, "rev-vdW-DF2_prefactor_over_the_top_at_300_°C_per_s": "2.7e+11", "log10_rate_constant_per_s": {"rev-vdW-DF2": [3.7, 5.0, 6.0], "r²SCAN+rVV10": [4.0, 5.3, 6.2], "optB88-vdW": [2.4, 4.0, 5.1], "RPBE": [1.2, 2.9, 4.2], "range": [2.8, 2.4, 2.0], "range_without_RPBE": [1.6, 1.3, 1.1]}}, "backward": {"rev-vdW-DF2_zero_point_change_to_the_top_eV": -0.01, "rev-vdW-DF2_prefactor_over_the_top_at_300_°C_per_s": "9.4e+12", "log10_rate_constant_per_s": {"rev-vdW-DF2": [-11.1, -6.9, -3.9], "r²SCAN+rVV10": [-14.0, -9.3, -5.9], "optB88-vdW": [-10.2, -6.1, -3.3], "RPBE": [-10.5, -6.4, -3.5], "range": [3.8, 3.2, 2.6], "range_without_RPBE": [3.8, 3.2, 2.6]}}, "from_the_gas": {"about": "Of an ideal gas that is trapped at every collision, and then either leaves or takes this step, on 15 sites a nm².", "collisions_per_site_and_s_at_10_Pa": [10000.0, 9300.0, 8600.0], "log10_chance_per_collision": {"rev-vdW-DF2": [-8.2, -7.3, -6.6], "r²SCAN+rVV10": [-8.0, -7.1, -6.5], "optB88-vdW": [-8.6, -7.6, -6.9], "RPBE": [-16.4, -14.1, -12.4], "range": [8.4, 7.0, 5.9], "range_without_RPBE": [0.6, 0.5, 0.4]}}}, "in_rev-vdW-DF2": {"apart": {"Si2H6*": "no bond to the slab", "SiH3*": "Si to 1 Co and 3 Si"}, "along_the_path": {"before": {"eV_against_the_top_on_the_structures_mesh": -0.73, "parting_Si1–Si5_Å": 2.35, "bonded": "no bond to the slab"}, "top": {"eV_against_the_top_on_the_structures_mesh": 0.0, "parting_Si1–Si5_Å": 2.57, "bonded": "Si to 1 Si (×2)"}, "after": {"eV_against_the_top_on_the_structures_mesh": -1.67, "parting_Si1–Si5_Å": 3.51, "bonded": "Si to 1 Co and 2 Si; Si to 1 Si"}}, "at_the_top": {"bonds_to_the_slab_Å": {"Si1–Si(s)": [2.75], "Si5–Si(s)": [2.6]}, "own_bonds_Å": {"Si1–H2": 1.49, "Si1–H3": 1.49, "Si1–H4": 1.51, "Si1–Si5": 2.57, "Si5–H6": 1.5, "Si5–H7": 1.5, "Si5–H8": 1.5}, "bader_charge_e": 0.07, "bader_charges_e": {"Si1": 1.95, "H2": -0.64, "H3": -0.64, "H4": -0.63, "Si5": 1.94, "H6": -0.63, "H7": -0.64, "H8": -0.64}, "work_function_eV": {"clean": 5.15, "with_it": 4.89}, "largest_move_of_a_slab_atom_Å": 0.15, "wavenumbers_cm-1": "186i 37 74 87 112 224 246 354 428 461 497 501 766 820 861 880 893 932 2002 2063 2108 2129 2136 2169", "structure_Å": "Si1 0.00 0.00 2.58; H2 1.27 -0.75 2.40; H3 -1.25 -0.79 2.41; H4 -0.01 0.47 4.01; Si5 -0.01 2.57 2.41; H6 -0.01 3.85 1.64; H7 1.23 2.55 3.26; H8 -1.25 2.55 3.26; Si(s) -0.01 1.29 0.15"}}, "notes": ["Si2H6* is taken as it lands from the gas, with no full bond from its Si to the slab. A form with one may be much lower, and may be the one in which it lands on another face.", "In RPBE the reactant lies above the free molecule at this structure, so that method's rates here mean little."], "run_times": ["a search for a fragment's poses with the learned potential PET-MAD (116 atoms): 354 s on 16 vCPUs (AMD EPYC).", "a search for a step's saddles with the learned potential PET-MAD (116 atoms): 2,392 s on 16 vCPUs (AMD EPYC).", "rev-vdW-DF2 search for a saddle and its ends in our DFT code, with the learned potential PET-MAD choosing the steps (116 atoms): 655 s on 16 vCPUs (AMD EPYC).", "rev-vdW-DF2 relaxation of a slab in our DFT code (108 atoms): 32 s on 16 vCPUs (AMD EPYC).", "rev-vdW-DF2 single point on a slab in our DFT code, with a search for lower electronic states, 3 runs (108 to 116 atoms): 27 to 418 s each on 16 vCPUs (AMD EPYC).", "r²SCAN+rVV10 single point on a slab in our DFT code, with a search for lower electronic states, 2 runs (108 to 116 atoms): 159 to 272 s each on 16 vCPUs (AMD EPYC).", "optB88-vdW single point on a slab in our DFT code, with a search for lower electronic states, 2 runs (108 to 116 atoms): 43 to 74 s each on 16 vCPUs (AMD EPYC).", "RPBE single point on a slab in our DFT code, with a search for lower electronic states, 2 runs (108 to 116 atoms): 38 to 72 s each on 16 vCPUs (AMD EPYC).", "searches for saddles and their ends with a learned potential, and not DFT (116 atoms): 9 s on one shared H100.", "rev-vdW-DF2 force constants of an adsorbate by finite differences in our DFT code, 2 runs (116 atoms): 438 to 447 s each on 16 vCPUs (AMD EPYC)."]}